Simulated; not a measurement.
{"formula": "Th3Co3Sb4", "space_group": "I-43d", "property": "orbital make-up of the electronic states", "method": {"name": "r²SCAN, with Löwdin's projections of the states", "program": "our DFT code", "known_error": "In our tests on 61 crystals, our DFT code and VASP agreed within 0.05 eV on a centre and 1 point on a share nine times in ten, but another choice of orbitals often changes a share by 10 to 60% of itself, and typically moves a centre by 0.1 eV, or by 0.3 for an early metal's d and 0.7 for a metal's p."}, "notes": ["Our DFT code projects the states on free atoms' orbitals, made orthogonal by Löwdin's method, and our own script averages over energy, so counts and shares are approximate.", "A shell's centre is the mean energy of the middle 80% of its filled states, over all its element's atoms, and its marks are the means around their 10% and 90% points. Its count includes its share of the bonds, so a formally empty shell has one too.", "Energies are from the Fermi level, and states are counted down to −12 eV, or −17 for Th 6d, Sb 5s and Sb 5p. A shell may have gaps between its marks, so its centre is a mean and needn't be a level. Weight in a distant band can pull a mark far out, and the centre too.", "Densities of states are of both spins, and are converged to about 5%, except beside narrow peaks and in dips. Those at the Fermi level are averaged over about 0.1 eV, so beside a steep edge they take in its tail.", "The rest of the states lies in shells that aren't named, such as most elements' outer s, or in no orbital, as between the atoms. Most metals' empty p shells aren't projected on, so their neighbours' counts and shares take in part of that weight.", "The d shell of Th is wide enough to take in part of the neighbours' states, so its weight in the filled states and at the Fermi level can be too high.", "The f shell of Th is empty in the free atom, so its count is mixed in from other states, and its weight in the filled states and at the Fermi level depends much on the projection.", "These states are calculated without spin–orbit coupling, which would split Sb 5p, Th 5f and Th 6d.", "The remaining notes are on the crystal's structure and ground state.", "r²SCAN puts the magnetic metals Cr, Fe and Co too low in energy beside many of their compounds, so one that has been made can seem unstable, most of all where that element is among its competing phases.", "r²SCAN can give a metal moments that are too large, or that the real one lacks, and can choose the wrong order."], "values": {"filled_shells": {"Th 6d": {"electrons_per_atom": 2.9, "centre_eV": -2.67, "lower_mark_eV": null, "upper_mark_eV": -0.5}, "Th 5f": {"electrons_per_atom": 0.6, "centre_eV": -1.5, "lower_mark_eV": -4.2, "upper_mark_eV": -0.3}, "Co 3d": {"electrons_per_atom": 7.9, "centre_eV": -1.59, "lower_mark_eV": -3.1, "upper_mark_eV": -0.5}, "Sb 5s": {"electrons_per_atom": 1.5, "centre_eV": -9.6, "lower_mark_eV": -10.4, "upper_mark_eV": -6.5}, "Sb 5p": {"electrons_per_atom": 3.5, "centre_eV": -2.99, "lower_mark_eV": -4.9, "upper_mark_eV": -0.8}}, "states_at_the_fermi_level_per_eV_per_atom": 0.85, "mean_states_per_eV_per_atom_in_ranges_from_the_fermi_level": {"−1.5 to 0 eV": 1.28, "−0.3 to 0 eV": 0.87, "0 to 0.3 eV": 0.75, "0 to 1.5 eV": 0.34}, "shares_at_the_fermi_level_percent": {"Co 3d": 54, "Th 6d": 18, "Sb 5p": 13, "Th 5f": 9, "Sb 5s": 1, "the rest": 6}, "states_at_the_fermi_level_per_eV_per_atom_of_its_element": {"Th 6d": 0.51, "Th 5f": 0.24, "Co 3d": 1.52, "Sb 5s": 0.015, "Sb 5p": 0.28}}, "structure": {"cell": {"a": 9.637}, "sites": [["Th", "12a", 0.375, 0, 0.25], ["Co", "12b", 0.875, 0, 0.25], ["Sb", "16c", 0.0768, 0.0768, 0.0768]], "relaxed_in": "r²SCAN", "starting_structure": "a measured one from the Crystallography Open Database"}, "ground_state": {"method": "r²SCAN", "program": "our DFT code", "energy_above_hull_meV_per_atom": 67, "magnetic_order": "ferromagnetic"}, "notes_on_the_results": {"notes": ["Part of Th 6d lies far down, among the s bands, which pull its lower mark down to −7.6 eV, so that isn't given as a value.", "Within 1.5 eV of the Fermi level the density of states, per eV and atom and averaged over about 0.1 eV, is highest (1.91) at −0.65 eV. Within 1.5 eV of the Fermi level it is lowest (0.010) at +0.70 eV."]}, "run_times": {"this_property": ["Our DFT code, r²SCAN single point with density of states (20 atoms, 5×5×5 k-mesh, 10×10×10 k-mesh for the density of states, spin-polarised): 2.8 min on 16 vCPUs (AMD EPYC)."]}}